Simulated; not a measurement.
{"formula": "K3V5O14", "space_group": "P31m", "property": "electric field gradients and quadrupole couplings", "method": {"name": "r²SCAN", "program": "dft", "known_error": "In our tests on 74 crystals, 83 quadrupole couplings of various elements lay typically 10% from the measured ones, and within 25% four times in five, though small ones can be far off."}, "notes": ["The gradients are for atoms at rest. Vzz is the tensor's principal value of largest size. A coupling is the size of eQVzz/h, for the isotope's tabulated quadrupole moment Q (Stone, IAEA, INDC(NDS)-0833, 2021). A site's number counts its element's sites in the structure's order.", "The remaining notes are on the crystal's structure and ground state.", "In our tests on thirteen oxides of pentavalent V, the gap in r²SCAN was from 13% narrower than the measured one to 30% wider, and more often wider."], "caution": "Some of these results are doubtful; see the notes after them.", "structure": {"cell": {"a": 8.645, "c": 5.063}, "sites": [["K", "3c", 0.3909, 0, 0], ["V", "2b", "1/3", "2/3", 0.4677], ["V", "3c", 0.7712, 0, 0.4791], ["O", "2b", "1/3", "2/3", 0.7893], ["O", "3c", 0.1685, 0, 0.4097], ["O", "3c", 0.7512, 0, 0.7929], ["O", "6d", 0.1684, 0.7071, 0.3498]], "relaxed_in": "r²SCAN", "starting_structure": "a measured one from the Crystallography Open Database"}, "values": {"sites": {"K": {"Vzz_1e21_V_per_m2": 1.41, "asymmetry": 0.84, "isotope": "39K", "quadrupole_coupling_size_MHz": 2.06, "highest_NQR_line_MHz": 1.15}, "V1": {"Vzz_1e21_V_per_m2": -0.54, "asymmetry": 0.0, "Vzz_axis": "along c (towards a neighbouring O)", "isotope": "51V", "quadrupole_coupling_size_MHz": 0.679, "highest_NQR_line_MHz": 0.145}, "V2": {"Vzz_1e21_V_per_m2": 2.86, "asymmetry": 0.5, "Vzz_axis": "at 17° to its shortest bond (to O)", "isotope": "51V", "quadrupole_coupling_size_MHz": 3.6, "highest_NQR_line_MHz": 0.751}, "O1": {"Vzz_1e21_V_per_m2": -0.29, "asymmetry": 0.0, "isotope": "17O", "quadrupole_coupling_size_MHz": 0.181, "highest_NQR_line_MHz": 0.054}, "O2": {"Vzz_1e21_V_per_m2": 4.33, "asymmetry": 0.9, "isotope": "17O", "quadrupole_coupling_size_MHz": 2.68, "highest_NQR_line_MHz": 0.72}, "O3": {"Vzz_1e21_V_per_m2": -0.62, "asymmetry": 0.27, "isotope": "17O", "quadrupole_coupling_size_MHz": 0.387, "highest_NQR_line_MHz": 0.114}, "O4": {"Vzz_1e21_V_per_m2": 3.84, "asymmetry": 0.27, "isotope": "17O", "quadrupole_coupling_size_MHz": 2.38, "highest_NQR_line_MHz": 0.703}}}, "ground_state": {"method": "r²SCAN", "program": "dft", "energy_above_hull_meV_per_atom": 0, "magnetic_order": "none"}, "notes_on_the_results": {"notes": ["By Löwdin's projections, V1's d orbitals hold 3.30 electrons, and dxy + dx²−y² − (dxz + dyz)/2 − dz² is −0.10, with z along the axis of Vzz; V2's d orbitals hold 3.21 electrons, and dxy + dx²−y² − (dxz + dyz)/2 − dz² is −0.18, with z along the axis of Vzz. These counts move charge from anions to cations, so they compare only between sites with like neighbours, and to about 0.03 electron. A positive imbalance makes Vzz more positive, but uneven p orbitals, which aren't counted, often outweigh it.", "Where the asymmetry is near 1, Vzz's sign and axis say little."]}, "run_times": {"this_property": ["r²SCAN single point with electric field gradients (22 atoms, 200 k-points): 17 s on 16 vCPUs (AMD EPYC).", "r²SCAN single point (22 atoms, 200 k-points): 20 s on 16 vCPUs (AMD EPYC).", "Together these used 9.9 vCPU-minutes."]}}